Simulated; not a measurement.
{"formula": "Sr3Pd2Al2", "space_group": "Pbcm", "property": "Bader charges", "method": {"name": "r²SCAN, with Bader's analysis of the density", "program": "our DFT code", "known_error": "In our tests on over 100 crystals, our DFT code's and VASP's mean charges of an element differed by 0.01 e in the median, and by about 0.3 e at most, in perchlorates, where our DFT code's match a calculation with all the electrons."}, "notes": ["Sites are numbered by element in the order of the structure's list, and are given only where an element's atoms differ by 0.05 e or more.", "A Bader charge is not an oxidation state: in a salt it's usually smaller, and in an alloy it also counts how the atoms share the space.", "Our own script averages the atoms' charges, and gives any maximum of the density on a bond between two like atoms of a non-metal or metalloid to those atoms.", "Electrons between the atoms, as in an electride, count as an atom's unless the density has a maximum there."], "structure": {"cell": {"a": 6.238, "b": 8.388, "c": 14.19}, "sites": [["Sr", "4d", 0.1454, 0.232, 0.25], ["Sr", "8e", 0.3581, 0.6069, 0.5976], ["Pd", "8e", 0.1263, 0.5273, 0.09], ["Al", "4c", 0.1046, 0.25, 0], ["Al", "4d", 0.3229, 0.5835, 0.25]], "relaxed_in": "r²SCAN", "starting_structure": "a calculated one from the Alexandria database"}, "values": {"mean_charges_e": {"Sr": 1.27, "Pd": -1.93, "Al": 0.03}, "charges_of_unlike_sites_e": {"Al1": 0.45, "Al2": -0.4}, "mean_basin_volumes_Å3": {"Sr": 21.5, "Pd": 33.9, "Al": 26.7}}, "ground_state": {"method": "r²SCAN", "program": "our DFT code", "energy_above_hull_meV_per_atom": 31, "magnetic_order": "none"}, "run_times": {"this_property": ["Our DFT code, r²SCAN single point with Bader charges (28 atoms, 120 k-points): 22 s on 16 vCPUs (AMD EPYC)."]}}